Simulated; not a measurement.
{"formula": "Na3IrCl7", "space_group": "Cm", "property": "a calculation that gave no result", "of": {"calculation": "magnetocrystalline anisotropy", "settings": {"functional": "r2SCAN", "self-consistent": false}}, "method": {"name": "magnetocrystalline anisotropy, for the crystal as relaxed in r²SCAN+rVV10", "program": "dft"}, "notes": ["The remaining notes are on the crystal's structure and ground state.", "The ground state's two gaps alone don't show whether spin–orbit coupling has inverted the bands.", "Without a U, the gap in r²SCAN+rVV10 of a compound with moments on an open d shell can be several times too narrow.", "The magnetic orders were compared without spin–orbit coupling, which is strong on Ir, and can change which is lowest.", "r²SCAN+rVV10 can choose the wrong magnetic order, or give one to a crystal that really has none."], "caution": "The crystal's structure or ground state is in some doubt; see the notes after the results.", "structure": {"cell": {"a": 10.625, "b": 8.454, "c": 6.64, "beta": 95.69}, "sites": [["Na", "2a", 0, 0, 0], ["Na", "4b", 0.1662, 0.273, 0.4752], ["Ir", "2a", 0.6604, 0, 0.975], ["Cl", "2a", 0.0669, 0, 0.3918], ["Cl", "2a", 0.5317, 0, 0.2441], ["Cl", "2a", 0.7934, 0, 0.7066], ["Cl", "4b", 0.0326, 0.3068, 0.8083], ["Cl", "4b", 0.2872, 0.3052, 0.1307]], "relaxed_in": "r²SCAN+rVV10", "starting_structure": "a calculated one from the Alexandria database"}, "ground_state": {"method": "r²SCAN+rVV10", "program": "dft", "energy_above_hull_meV_per_atom": 82, "magnetic_order": "ferromagnetic", "kind_of_order_is_decided_in_this_method": false}, "notes_on_the_results": {"notes": ["The anisotropy is not settled, since second variation couldn't be solved, and self-consistent runs alone aren't made for an order of so low a symmetry. The finest k-mesh has 50 points, with a smearing of 0.05 eV.", "The remaining notes are on the crystal's structure and ground state.", "The magnetic order is undecided, since the lowest states are too close to rank with confidence.", "The gap depends on the order: in r²SCAN+rVV10 and on the same k-points, another state, with opposed spins and no net moment, has a gap that is 0.13 eV wider.", "Spin–orbit coupling takes the ground state's largest spin moment from 0.54 to 0.35 μB."]}, "run_times": {"this_calculation": ["r²SCAN single point with force-theorem magnetic anisotropy, stopped by an error (11 atoms, 50 k-points, spin-polarised): 67 s on 16 vCPUs (Intel Xeon).", "r²SCAN single point (11 atoms, 50 k-points, spin-polarised): 97 s on 4 vCPUs (Intel Xeon).", "pymatgen, Ewald sums of magnetic dipoles: 1 s on 4 vCPUs (AMD EPYC).", "Together these used 24 vCPU-minutes."]}}